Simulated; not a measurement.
{"formula": "Ta6NbRu", "space_group": "I4/mmm", "property": "electric field gradients and quadrupole couplings", "method": {"name": "r²SCAN", "program": "dft", "known_error": "In our tests on 74 crystals, 83 quadrupole couplings of various elements lay typically 10% from the measured ones, and within 25% four times in five, though small ones can be far off."}, "notes": ["The gradients are for atoms at rest. Vzz is the tensor's principal value of largest size. A coupling is the size of eQVzz/h, for the isotope's tabulated quadrupole moment Q (Stone, IAEA, INDC(NDS)-0833, 2021). A site's number counts its element's sites in the structure's order.", "Spin–orbit coupling is left out, which can move the gradients at and beside Ta. In our tests it moved some heavy elements' by next to nothing, and Bi's in Bi₂Se₃ by over half."], "caution": "Some of these results are doubtful; see the notes after them.", "structure": {"cell": {"a": 4.586, "c": 13.151}, "sites": [["Ta", "4e", 0, 0, 0.2471], ["Ta", "8g", 0, 0.5, 0.1211], ["Nb", "2a", 0, 0, 0], ["Ru", "2b", 0, 0, 0.5]], "relaxed_in": "r²SCAN", "starting_structure": "a guess, made by putting other elements into another crystal's structure, and relaxing or resizing it with learned potentials"}, "values": {"sites": {"Ta1": {"Vzz_1e21_V_per_m2": 8.89, "asymmetry": 0.0, "isotope": "181Ta", "quadrupole_coupling_size_MHz": 682, "highest_NQR_line_MHz": 146}, "Ta2": {"Vzz_1e21_V_per_m2": -3.94, "asymmetry": 0.63, "isotope": "181Ta", "quadrupole_coupling_size_MHz": 302, "highest_NQR_line_MHz": 62.1}, "Nb": {"Vzz_1e21_V_per_m2": -4.98, "asymmetry": 0.0, "Vzz_axis": "along c", "isotope": "93Nb", "quadrupole_coupling_size_MHz": 38.5, "highest_NQR_line_MHz": 6.42}, "Ru": {"Vzz_1e21_V_per_m2": 2.68, "asymmetry": 0.0, "isotope": "101Ru", "quadrupole_coupling_size_MHz": 29.8, "highest_NQR_line_MHz": 8.94}}}, "ground_state": {"method": "r²SCAN", "program": "dft", "energy_above_hull_meV_per_atom": 7, "magnetic_order": "none"}, "notes_on_the_results": {"notes": ["By Löwdin's projections, Nb's d orbitals hold 4.56 electrons, and dxy + dx²−y² − (dxz + dyz)/2 − dz² is +0.04, with z along the axis of Vzz. These counts move charge from anions to cations, so they compare only between sites with like neighbours, and to about 0.03 electron. A positive imbalance makes Vzz more positive, but uneven p orbitals, which aren't counted, often outweigh it.", "At Ta1, Ta2 and Ru, a coarser mesh of k-points may change the gradient by up to a quarter, or by 0.04 × 10²¹ V/m² where it is small."]}, "run_times": {"this_property": ["r²SCAN single point with electric field gradients (8 atoms, 3,087 k-points): 11 s on 16 vCPUs (AMD EPYC).", "r²SCAN single point with electric field gradients (8 atoms, 1,600 k-points): 22 s on 4 vCPUs (AMD EPYC).", "r²SCAN single point (8 atoms, 800 k-points): 18 s on 4 vCPUs (AMD EPYC).", "Together these used 5.6 vCPU-minutes."]}}